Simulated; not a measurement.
{"formula": "Si", "space_group": "P222_1", "property": "elastic stiffness", "method": {"name": "r²SCAN, from the stresses under strains of about 1% with the atoms relaxed, at 0 K", "program": "dft", "known_error": "In our tests of r²SCAN on semiconductors and insulators without moments, the bulk modulus was typically 6% from the measured one (167 crystals), and the shear modulus 4%, mostly too high (57)."}, "notes": ["The constants are the independent ones, in Voigt's notation, with x along a and y in the plane of a and b.", "The first three moduli are a polycrystal's, as Hill's means of Reuss's and Voigt's bounds, and they give the sound speeds and the Debye temperature. The hydrostatic bulk modulus is a single crystal's, in the limit of zero pressure. The minimum conductivity is Cahill's estimate of what vibrations alone would carry in the same solid fully disordered, at high temperature, and isn't the crystal's.", "An elastically stable crystal can still have unstable vibrations."], "structure": {"cell": {"a": 5.422, "b": 12.954, "c": 5.316}, "sites": [["Si", "2a", 0.2366, 0, 0], ["Si", "2c", 0, 0.312, 0.25], ["Si", "2c", 0, 0.8871, 0.25], ["Si", "2d", 0.5, 0.0986, 0.25], ["Si", "2d", 0.5, 0.6746, 0.25], ["Si", "4e", 0.1555, 0.4152, 0.9187], ["Si", "4e", 0.2687, 0.2118, 0.4929]], "relaxed_in": "r²SCAN", "starting_structure": "a calculated one from the Open Quantum Materials Database"}, "values": {"bulk_modulus_GPa": 90.0, "shear_modulus_GPa": 59.5, "young_modulus_GPa": 146, "poisson_ratio": 0.23, "elastically_stable": true, "elastic_constants_GPa": {"C11": 158, "C12": 56.9, "C13": 57.9, "C22": 166, "C23": 54.4, "C33": 148, "C44": 72.5, "C55": 70.7, "C66": 57.0}, "density_g_per_cm3": 2.25, "hydrostatic_bulk_modulus_GPa": 90.0, "bulk_modulus_bounds_GPa": [90.0, 90.1], "shear_modulus_bounds_GPa": [58.7, 60.3], "universal_anisotropy_index": 0.14, "bulk_over_shear_modulus": 1.51, "young_moduli_along_x_y_z_GPa": [127, 137, 119], "linear_compressibilities_along_x_y_z_per_TPa": [3.58, 3.46, 4.07], "longitudinal_sound_speed_km_per_s": 8.68, "transverse_sound_speed_km_per_s": 5.14, "mean_sound_speed_km_per_s": 5.7, "debye_temperature_K": 617, "minimum_lattice_thermal_conductivity_W_per_m_K": 1.4}, "measured": ["Measured on Si (cubic, Fd-3m): Debye temperature 645 K (single crystal).", "Measured on Si (Fd-3m): Debye temperature 640 K.", "Measured on Si (phase not stated): Debye temperature 625 K (100 to 300 K, calorimetric, chosen to fit specific heat at 100-300 K).", "Measured on Si (Fd-3m): Poisson's ratio 0.223 (isotropic average of measured elastic constants).", "Measured on Si (Fd-3m): Poisson's ratio 0.28 (298 K).", "Measured on Si (Fd-3m): Poisson's ratio 0.279.", "Measured on Si (phase not stated): Young's modulus 160 GPa (polycrystal, microscale structure).", "Measured on Si (Fd-3m): Young's modulus 165 GPa.", "Measured on Si (Fd-3m): Young's modulus 179 GPa.", "Measured on Si (Fd-3m): bulk modulus 97.8 GPa.", "Measured on Si (cubic): bulk modulus 97.6 GPa (single crystal, 298 K, from elastic constants, polynomial fit at zero pressure, picosecond acoustics).", "Measured on Si (diamond, Fd-3m): bulk modulus 99 GPa.", "Measured on Si (α): density 2.33 g/cm³ (298 K).", "Measured on Si (Fd-3m): density 2.3 g/cm³ (298 K, rounded value).", "Measured on Si (Fd-3m): longitudinal speed of sound 8600 m/s.", "Measured on Si (Fd-3m): longitudinal speed of sound 8.95 km/s (298 K, isotropic average from elastic moduli).", "Measured on Si (Fd-3m): longitudinal speed of sound 8.99 km/s (single crystal).", "Measured on Si (Fd-3m): shear modulus 66.5 GPa.", "Measured on Si (Fd-3m): shear modulus 66.6 GPa (isotropic aggregate from single-crystal elastic constants).", "Measured on Si (Fd-3m): shear modulus 64.1 GPa.", "Measured on Si (Fd-3m): transverse speed of sound 5.41 km/s.", "Measured on Si (Fd-3m): transverse speed of sound 5.34 km/s.", "Measured on Si (diamond, Fd-3m): transverse speed of sound 5845 m/s (298 K)."], "ground_state": {"method": "r²SCAN", "program": "dft", "energy_above_hull_meV_per_atom": 60, "magnetic_order": "none"}, "notes_on_the_results": {"notes": ["The remaining notes are on the crystal's structure and ground state.", "The crystal lies 60 meV per atom above another structure of this formula, a measured one (COD 4104917) in space group Fd-3m.", "At its size, the gap in r²SCAN is typically 20 to 40% too narrow, by our tests, and can be under half the real one."]}, "run_times": {"this_property": ["r²SCAN relaxation in a fixed cell for the elastic constants, 7 runs (18 atoms, 60 k-points): from 13 s (3 steps) to 29 s (5 steps) on 16 vCPUs (Intel Xeon), summing to 2.5 min."]}}